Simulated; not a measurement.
{"formula": "Y2MgAu3Al4", "space_group": "P-4m2", "property": "Mössbauer parameters", "of": {"nucleus": "197Au"}, "method": {"name": "r²SCAN", "program": "dft", "known_error": "Those of linear gold(I) were 11 to 38% too small, and those of square-planar gold(III) up to 1.9 mm/s off, most of all where the measured one is near zero."}, "notes": ["Spin–orbit coupling is left out, which can move the gradients at and beside Au. In our tests it moved some heavy elements' by next to nothing, and Bi's in Bi₂Se₃ by over half.", "The line was fitted to shifts from −1.47 to +2.45 mm/s, so one outside that range may be further off."], "structure": {"cell": {"a": 4.213, "c": 11.155}, "sites": [["Y", "2g", 0, 0.5, 0.2562], ["Mg", "1a", 0, 0, 0], ["Au", "1b", 0.5, 0.5, 0], ["Au", "2g", 0, 0.5, 0.632], ["Al", "1c", 0.5, 0.5, 0.5], ["Al", "1d", 0, 0, 0.5], ["Al", "2g", 0, 0.5, 0.8525]], "relaxed_in": "r²SCAN", "starting_structure": "a calculated one from the Alexandria database"}, "values": {"sites": {"Au1": {"isomer_shift_mm_per_s": null, "quadrupole_splitting_mm_per_s": -0.98, "Vzz_1e21_V_per_m2": -9.25, "asymmetry": 0, "Vzz_axis": "along c"}, "Au2": {"isomer_shift_mm_per_s": null, "quadrupole_splitting_mm_per_s": 0.46, "Vzz_1e21_V_per_m2": 4.31, "asymmetry": 0.12, "Vzz_axis": "along c (towards a neighbouring Al)"}}}, "ground_state": {"method": "r²SCAN", "program": "dft", "energy_above_hull_meV_per_atom": 46, "magnetic_order": "none"}, "notes_on_the_results": {"notes": ["The parameters are for atoms at rest. Velocities are for the γ ray of 77.3 keV. The splitting has the sign of eQVzz, for the ground level's tabulated quadrupole moment Q of +547 mb (Stone, IAEA, INDC(NDS)-0833, 2021). A site's number counts its element's sites in the structure's order.", "At Au1 the isomer shift comes out as +3.93 mm/s.", "At Au2 the isomer shift comes out as +5.51 mm/s.", "By Löwdin's projections in the DFT code, Au1's d orbitals hold 9.61 electrons, and dxy + dx²−y² − (dxz + dyz)/2 − dz² is +0.03, with z along the axis of Vzz; Au2's d orbitals hold 9.53 electrons, and dxy + dx²−y² − (dxz + dyz)/2 − dz² is +0.01, with z along the axis of Vzz. These counts move charge from anions to cations, so they compare only between sites with like neighbours, and to about 0.03 electron. A positive imbalance makes Vzz more positive, but uneven p orbitals, which aren't counted, often outweigh it.", "The isomer shift is against a source in Pt, from the density at the nucleus by a straight line that is fitted to the measured shifts of 12 sites. It misses those by nearly a fifth of their range, so the shift isn't given as a value."]}, "run_times": {"this_property": ["r²SCAN single point with electric field gradients (10 atoms, 1,960 k-points): 2.2 min on 4 vCPUs (Intel Xeon).", "r²SCAN single point with electric field gradients on a coarser k-mesh as a check (10 atoms, 968 k-points): 87 s on 4 vCPUs (Intel Xeon).", "r²SCAN single point (10 atoms, 432 k-points): 13 s on 4 vCPUs (AMD EPYC).", "Together these used 15 vCPU-minutes."]}}